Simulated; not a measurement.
{"formula": "PdAg2Zn", "space_group": "P4/mmm", "property": "orbital make-up of the electronic states", "method": {"name": "r²SCAN, with Löwdin's projections of the states", "program": "our DFT code", "known_error": "In our tests on 61 crystals, our DFT code and VASP agreed within 0.05 eV on a centre and 1 point on a share nine times in ten, but another choice of orbitals often changes a share by 10 to 60% of itself, and typically moves a centre by 0.1 eV, or by 0.3 for an early metal's d and 0.7 for a metal's p."}, "notes": ["Our DFT code projects the states on free atoms' orbitals, made orthogonal by Löwdin's method, and our own script averages over energy, so counts and shares are approximate.", "A shell's centre is the mean energy of the middle 80% of its filled states, over all its element's atoms, and its marks are the means around their 10% and 90% points. Its count includes its share of the bonds, so a formally empty shell has one too.", "In our tests against measurement (in arXiv:1505.05245 and arXiv:2007.11150), r²SCAN put the d states of Zn and Cd 1.6 to 3.2 eV too high.", "Energies are from the Fermi level, and states are counted down to −12 eV, or −17 for Zn 3d. A shell may have gaps between its marks, so its centre is a mean and needn't be a level. Weight in a distant band can pull a mark far out, and the centre too.", "Densities of states are of both spins, and are converged to about 5%, except beside narrow peaks and in dips. Those at the Fermi level are averaged over about 0.1 eV, so beside a steep edge they take in its tail."], "caution": "Some of these results are doubtful; see the notes after them.", "structure": {"cell": {"a": 3.906, "c": 4.101}, "sites": [["Pd", "1a", 0, 0, 0], ["Ag", "2e", 0, 0.5, 0.5], ["Zn", "1c", 0.5, 0.5, 0]], "relaxed_in": "r²SCAN", "starting_structure": "a calculated one from the Alexandria database"}, "values": {"filled_shells": {"Pd 4d": {"electrons_per_atom": 9.6, "centre_eV": -2.8, "lower_mark_eV": -5.2, "upper_mark_eV": -1.8}, "Ag 4d": {"electrons_per_atom": 9.9, "centre_eV": -5.08, "lower_mark_eV": -6.4, "upper_mark_eV": -3.3}, "Zn 3d": {"electrons_per_atom": 10.0, "centre_eV": -7.57, "lower_mark_eV": -7.7, "upper_mark_eV": -6.9}}, "states_at_the_fermi_level_per_eV_per_atom": 0.21, "mean_states_per_eV_per_atom_in_ranges_from_the_fermi_level": {"−1.5 to 0 eV": 0.24, "−0.3 to 0 eV": 0.18, "0 to 0.3 eV": 0.24, "0 to 1.5 eV": 0.29}, "shares_at_the_fermi_level_percent": {"Pd 4d": 14, "Ag 4d": 6, "the rest": 79}, "states_at_the_fermi_level_per_eV_per_atom_of_its_element": {"Pd 4d": 0.12, "Ag 4d": 0.026, "Zn 3d": 0.004}}, "ground_state": {"method": "r²SCAN", "program": "our DFT code", "energy_above_hull_meV_per_atom": 95, "magnetic_order": "none"}, "notes_on_the_results": {"notes": ["Within 1.5 eV of the Fermi level the density of states, per eV and atom and averaged over about 0.1 eV, is highest (0.53) at the lower end of that range. Within 1.5 eV of the Fermi level it is lowest (0.17) at −0.30 eV.", "The rest of the states lies in shells that aren't named, such as most elements' outer s, or in no orbital, as between the atoms. At the Fermi level it is so large that the named shells are a poor description. Most metals' empty p shells aren't projected on, so their neighbours' counts and shares take in part of that weight."]}, "run_times": {"this_property": ["Our DFT code, r²SCAN single point with density of states (4 atoms, 9×9×9 k-mesh, 4,624-point k-mesh for the density of states): 33 s on 4 vCPUs (Intel Xeon)."]}}